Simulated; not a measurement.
{"formula": "Cs2Sc2ZrSe6", "space_group": "C2/m", "property": "orbital make-up of the electronic states", "method": {"name": "r²SCAN+rVV10, with Löwdin's projections of the states", "program": "our DFT code", "known_error": "In our tests on 61 crystals, our DFT code and VASP agreed within 0.05 eV on a centre and 1 point on a share nine times in ten, but another choice of orbitals often changes a share by 10 to 60% of itself, and typically moves a centre by 0.1 eV, or by 0.3 for an early metal's d and 0.7 for a metal's p."}, "notes": ["Our DFT code projects the states on free atoms' orbitals, made orthogonal by Löwdin's method, and our own script averages over energy, so counts and shares are approximate.", "A shell's centre is the mean energy of the middle 80% of its filled states, over all its element's atoms, and its marks are the means around their 10% and 90% points. Its count includes its share of the bonds, so a formally empty shell has one too.", "Energies are from the valence-band top, and states are counted down to −17 eV. A shell may have gaps between its marks, so its centre is a mean and needn't be a level. Weight in a distant band can pull a mark far out, and the centre too.", "The shares of the highest filled and the lowest empty state are means over any states that are degenerate with them. Those within 0.3 eV can differ, since a flatter band nearby can outweigh that state.", "The rest of the states lies in shells that aren't named, such as most elements' outer s, or in no orbital, as between the atoms. Most metals' empty p shells aren't projected on, so their neighbours' counts and shares take in part of that weight.", "The empty d shell of Cs isn't projected on, so the other atoms' shares take in part of that weight.", "The d shell of Sc is wide enough to take in part of the neighbours' states, so its weight in the filled states can be too high.", "These states are calculated without spin–orbit coupling, which would split Cs 5p and Se 4p.", "The remaining notes are on the crystal's structure and ground state.", "The gap in r²SCAN+rVV10 is typically 20 to 30% too narrow, by our tests."], "values": {"filled_shells": {"Cs 5p": {"electrons_per_atom": 6.0, "centre_eV": -8.67, "lower_mark_eV": -9.2, "upper_mark_eV": -8.3}, "Sc 3d": {"electrons_per_atom": 1.6, "centre_eV": null, "lower_mark_eV": null, "upper_mark_eV": -1.2}, "Zr 4d": {"electrons_per_atom": 2.6, "centre_eV": null, "lower_mark_eV": null, "upper_mark_eV": -1.7}, "Se 4p": {"electrons_per_atom": 4.8, "centre_eV": -2.1, "lower_mark_eV": -3.4, "upper_mark_eV": -0.8}}, "shares_within_0.3_eV_of_the_valence_band_top_percent": {"Se 4p": 94, "Sc 3d": 3, "Zr 4d": 2, "the rest": 2}, "shares_within_0.3_eV_of_the_conduction_band_bottom_percent": {"Zr 4d": 39, "Sc 3d": 39, "Se 4p": 11, "the rest": 10}, "shares_of_the_highest_filled_state_percent": {"Se 4p": 99, "the rest": 1}, "shares_of_the_lowest_empty_state_percent": {"Sc 3d": 39, "Zr 4d": 38, "Se 4p": 10, "the rest": 13}}, "structure": {"cell": {"a": 6.764, "b": 11.722, "c": 8.757, "beta": 105.04}, "sites": [["Cs", "4g", 0, 0.1669, 0], ["Sc", "4h", 0, 0.3328, 0.5], ["Zr", "2c", 0, 0, 0.5], ["Se", "4i", 0.2737, 0, 0.3218], ["Se", "8j", 0.227, 0.1645, 0.6785]], "relaxed_in": "r²SCAN+rVV10", "starting_structure": "a calculated one from the Alexandria database"}, "ground_state": {"method": "r²SCAN+rVV10", "program": "our DFT code", "energy_above_hull_meV_per_atom": 0, "magnetic_order": "none"}, "notes_on_the_results": {"notes": ["Part of Sc 3d lies far down, among the s bands, which pull its lower mark down to −8.1 eV, and can pull its centre too, which comes out at −2.30 eV, so neither is given as a value.", "Part of Zr 4d lies far down, among the s bands, which pull its lower mark down to −8.8 eV, and can pull its centre too, which comes out at −2.91 eV, so neither is given as a value.", "The highest energy at which Cs 5p holds most of the states is −8.23 eV, and the next band begins 4.15 eV above that."]}, "run_times": {"this_property": ["Our DFT code, r²SCAN+rVV10 single point with density of states (11 atoms, 75 k-points, 700-point k-mesh for the density of states): 50 s on 16 vCPUs (Intel Xeon)."]}}